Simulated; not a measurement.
{"formula": "TlCu2O2", "space_group": "Imma", "property": "refractive index and optical absorption", "method": {"name": "r²SCAN by independent particles, moved to HSE06's gap, without excitons, local fields, phonons or spin–orbit coupling", "program": "dft", "known_error": "We have no test on magnets, and in our tests on 54 other crystals with direct gaps over 1.2 eV, it missed the refractive index measured below the gap by 3% on average."}, "notes": ["The onsets share the error of HSE06's gap. In our tests on nine magnetic oxides of copper, HSE06's gap was always wider than the measured one, by 1.4 eV on average.", "The remaining notes are on the crystal's structure and ground state.", "r²SCAN can choose the wrong magnetic order, or give one to a crystal that really has none."], "caution": "Some of these results are doubtful; see the notes after them.", "structure": {"cell": {"a": 5.498, "b": 6.1, "c": 8.956}, "sites": [["Tl", "4e", 0, 0.25, 0.6059], ["Cu", "4a", 0, 0, 0], ["Cu", "4c", 0.25, 0.25, 0.25], ["O", "8h", 0, 0.0349, 0.2018]], "relaxed_in": "r²SCAN", "starting_structure": "a measured one from the Crystallography Open Database"}, "values": {"refractive_index_at_long_wavelengths": 2.7, "electronic_permittivity": 7.3, "refractive_index_at_589_nm": 3.05, "refractive_index_at_589_nm_by_polarisation": {"along a": 3.24, "along b": 3.19, "along c": 2.7}, "birefringence_at_long_wavelengths": 0.322, "birefringence_at_589_nm": 0.536, "abbe_number": null, "onset_of_direct_absorption_at_1_per_μm_eV": 2.46, "onset_above_band_gap_eV": 0.36, "onset_of_direct_absorption_at_10_per_μm_eV": 2.61, "direct_absorption_at_589_nm_per_μm": 0, "efficiency_of_an_ideal_solar_cell_0.5_μm_thick_by_direct_absorption_percent": 11.2}, "ground_state": {"method": "r²SCAN", "program": "dft", "energy_above_hull_meV_per_atom": 0, "magnetic_order": "antiferromagnetic"}, "notes_on_the_results": {"notes": ["Every transition is moved up by 1.35 eV, which makes the least direct gap 2.42 eV, as in HSE06. The band gap in HSE06 is 2.10 eV, and without phonons nothing is absorbed between the two.", "The transition across r²SCAN's least direct gap is forbidden or nearly so: its Kane energy 2|p|²/m is under 0.01 eV. The first transition at that point whose mean Kane energy is 1 eV or more lies 1.89 eV higher.", "The polarisations' onsets lie close together: their spread, from where one reaches 1 per μm to where all do, is 0.02 eV.", "Up to 9 eV, the mean ε₂, smoothed, has peaks of 5.4 at 2.8 eV and 12 at 4.3 eV.", "The mean index rises by 0.6140 from 656 to 486 nm, for an Abbe number of 3.3, which doesn't count, since the crystal absorbs at or near those wavelengths.", "Sunlight (AM1.5G) offers 12.5 mA/cm² above the band gap of 2.10 eV, of which a film 500 nm thick on a mirror, with no reflection at its front, absorbs 6.8 by direct transitions. With only the radiative loss of a perfect absorber with that gap, a film's efficiency would be 11.2%. With so indirect a gap a real film also absorbs with a phonon's help, as silicon does, and could be far more efficient. That is as uncertain as the absorption near the edge.", "The shift exceeds the gap that it corrects, so the strength of the absorption near the edge is uncertain. Where that absorption is strong, the index is uncertain too, even at long wavelengths. In a magnet one shift for all transitions is crude, and those within an ion's own shell, which colour many such crystals, are missing. Its magnetic order, with its orbitals, has less symmetry than the given structure, and so adds to any difference between polarisations. Domains, or warmth, would average that part out. If p, d or f levels of Tl form a band edge, spin–orbit coupling mixes them, which can brighten a weak or forbidden transition, though not one that parity forbids.", "The order of its spins splits polarisations that the given structure makes alike, so the spread of the onsets is unsure, and the birefringence may owe something to that order.", "The remaining notes are on the crystal's structure and ground state.", "A non-collinear magnetic order, of which none was calculated, is likely to be lower.", "Without a U, the gap in r²SCAN of a compound with moments on an open d shell can be several times too narrow."]}, "run_times": {"this_property": ["HSE06 single point with band energies (20 atoms, 30 k-points, bands at 7 k-points, spin-polarised): 1.8 min on 16 vCPUs (AMD EPYC).", "r²SCAN single point with independent-particle optics, 2 runs (20 atoms, 192 k-points, spin-polarised): 2.2 min (1 k-point for the optics, 27 empty bands) and 27 min (63 empty bands) on 16 vCPUs (AMD EPYC).", "Together these used 8.2 vCPU-hours."]}}